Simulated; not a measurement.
{"film": "amorphous TiSi₂O₆", "guest": "K", "method": "Plane-wave PAW DFT in our DFT code, at Γ, in fixed periodic cells with one added atom of the guest. Many starts were proposed by a learned potential, and r²SCAN found every structure here, with a cutoff of 330 eV, coarse grids and a held total spin. Energies are single points at those structures, with a free spin and the program's search for lower electronic states, in r²SCAN, r²SCAN+rVV10 and PBEsol at 570 eV, and in HSE06 and DD-PBE0 at 510 eV. (The cutoffs are smooth, and the program's warnings quote their upper ends, 10% higher.) Another method may prefer another site, spin or path than r²SCAN's. DD-PBE0 is PBE0 with 1/ε∞ of exact exchange, here 0.37. A full shell with a wide gap was tested for a magnetic state only in r²SCAN. There is no spin–orbit coupling, and no thermal or zero-point term. A cell's highest filled and lowest empty Kohn–Sham levels are given where they lie at the guest, shifted for its images, which can put them outside the gap.", "cells": "The film is modelled by 5 periodic cells, with no surface, which were chosen from 8 for a low energy and a wide gap. They were quenched from the melt, with springs to keep hot anions from pairing: 3 by the learned potential NEP89, under 1 GPa, at a median of about 10 K/ps and 2 by the learned potential PET-MAD-S 1.6 at a median of about 300 K/ps. The learned potential PET-MAD-S 1.6 then annealed each briefly and kept whichever of 210 or more local disturbances lowered it, and r²SCAN+rVV10 relaxed it to zero stress. This record uses 2 of them.", "check_against_measurements": "We found no measured energy of solution or charge level to check these against. Ten ions' bonds in silica, two silicate glasses and As₂Se₃ were a mean of 3.7% from those in X-ray absorption, and mostly too long, which missed our mark of 3%. The measured ions have compensating charges nearby, which these lack, and six are in a glass of another composition.", "known_errors": "Cells scatter by a median 0.14 eV, and in 10 trials another seed's first search moved the stablest energy by a mean of 0.15 eV (each about 6% of a typical one), and at worst by 0.65 eV. In cells four times as large, 9 energies at charge +1 moved by a mean of 0.02 eV (about 1%), 16 at +2 by 0.10 eV (2%), and 10 at higher charges by 0.25 eV (5%), and at worst by 0.53 eV. About a tenth of charged sites have a potential that is centred away from the guest, and can be further off. VASP's r²SCAN, at the same structures, differed from 21 energies of solution by a mean of 0.04 eV (1.5%). A search twice as hard found a site over 0.1 eV lower for 16 of 81 charges, and ended that much higher for 3. Real films have rarer and deeper sites, and other defects, than a few small cells do, and their density may differ.", "film_alone": {"atoms_in_a_cell": {"O": 72, "Si": 24, "Ti": 12}, "density_g_per_cm3": 2.47, "r²SCAN_permittivity_at_Γ_as_a_median_of_three_cells": {"static": 5.7, "optical": 2.7}, "gap_at_Γ_eV": {"r²SCAN": 3.78, "r²SCAN+rVV10": 3.78, "PBEsol": 3.38, "HSE06": 5.08, "DD-PBE0": 7.1}}, "definitions": "An energy of solution is that of moving one atom from its own crystal (bcc K, relaxed in each semilocal method on a dense mesh), or from the vacuum, to the lowest site found in a cell. Any electrons go to or from the middle of that method's gap. A real contact sets another Fermi level, and each eV higher adds the charge × 1 eV, so a negative energy needn't mean that the metal dissolves. A charge is the whole cell's, and needn't be the guest's oxidation state. Its images are corrected by Kumagai and Oba's scheme. Charges from 0 to +1 were tried. A learned potential relaxed over 100 starts in a cell, in its voids and its bonds, and at each charge r²SCAN relaxed the lowest few and some others. The guest replaces no atom, so a slow reaction with the film could end lower. A charge has values only if r²SCAN leaves no loose electron, hole or spin in the film in at least half of the cells, though the film's own bonds may take up or give a pair of electrons. A level under 0 or over the gap lies in a band. Two of the film's atoms count as bonded up to 0.33 Å over their covalent radii's sum, unless both are Si, Ge, B or P and they share two or more N, O or C neighbours. A bond is listed as broken or made only if their distance also changes by over 0.5 Å, and a metal's contacts with metals, Si or Ge aren't listed.", "stablest_charge_at_mid-gap": {"r²SCAN": "+1", "r²SCAN+rVV10": "+1", "PBEsol": "+1", "HSE06": "+1", "DD-PBE0": "+1"}, "its_mean_energy_of_solution_eV": {"from_its_crystal": {"r²SCAN": -3.65, "r²SCAN+rVV10": -3.81, "PBEsol": -3.31}, "from_the_free_atom": {"r²SCAN": -4.49, "r²SCAN+rVV10": -4.73, "PBEsol": -4.24, "HSE06": -4.33, "DD-PBE0": -4.54}}, "references'_moments_μB": {"the_free_atom": 1.0}, "methods_agree_on": {"the_sign_from_its_crystal": true, "the_sign_from_the_free_atom": true}, "by_charge": {"+1": {"mean_from_its_crystal_eV": {"r²SCAN": -3.65, "r²SCAN+rVV10": -3.81, "PBEsol": -3.31}, "mean_from_the_free_atom_eV": {"r²SCAN": -4.49, "r²SCAN+rVV10": -4.73, "PBEsol": -4.24, "HSE06": -4.33, "DD-PBE0": -4.54}, "r²SCAN_lowest_sites": {"cell 1": {"from_its_crystal_eV": -3.53, "charge_correction_in_that_eV": 0.31, "film's_bonds_changed": {"made": {"Ti–O": 1}}, "neighbours_Å": "O 2.89, O 2.96, O 2.98, O 2.99, O 3.00, O 3.07, O 3.23, O 3.27", "guest's_Bader_charge_e": 0.92, "cell's_moment_μB": 0, "atoms_within_3.6_Å_of_the_guest_xyz": "O -2.03 1.91 0.76; O -0.77 0.77 2.75; O -0.36 -1.75 2.38; O 1.95 -2.17 0.66; O -1.40 -2.65 0.16; O 2.55 0.15 1.70; O -1.75 -0.05 -2.72; O 0.69 -2.81 -1.53; O 2.16 2.60 0.96; Si -2.09 1.65 2.36"}, "cell 2": {"from_its_crystal_eV": -3.76, "charge_correction_in_that_eV": 0.32, "film's_bonds_changed": "none", "neighbours_Å": "O 2.69, O 2.73, O 2.82, O 2.94, O 3.04, O 3.05", "guest's_Bader_charge_e": 0.91, "cell's_moment_μB": 0, "atoms_within_3.6_Å_of_the_guest_xyz": "O 2.46 -0.92 -0.57; O -0.91 2.37 -1.00; O -1.81 -1.57 1.49; O 2.28 0.06 1.86; O -0.05 -3.03 0.23; O 1.03 1.48 -2.45; O -2.53 -1.17 -1.77; Si 3.09 -1.02 0.92; Si 0.26 2.85 -2.04; Si -1.55 -3.06 0.89"}}}}, "charges_with_no_value": {"0": "In r²SCAN an electron lies in the film, away from the guest, in most or all of the cells."}, "run_times": ["the guest's starting places, by geometry alone, 2 runs: 30 s each on 4 vCPUs (Intel Xeon).", "relaxations with a learned potential, and not DFT, 8 runs (109 atoms): 7 to 37 s each on one shared H100.", "relaxations at each charge, in r²SCAN at the searches' cutoff, in our DFT code, 2 runs (109 atoms): 457 to 566 s each on 8 vCPUs (AMD EPYC).", "single points in r²SCAN, then r²SCAN+rVV10, then PBEsol, with the search for lower states, in our DFT code, 4 runs (108 to 109 atoms): 96 to 130 s each on 8 vCPUs (AMD EPYC, AMD EPYC 9755).", "single points in HSE06, then DD-PBE0, with the search for lower states, in our DFT code, 2 runs (108 atoms): 19 to 23 s each on one H200.", "single points in HSE06, then DD-PBE0, with the search for lower states, in our DFT code, 2 runs (109 atoms): 18 to 21 s each on one H100.", "relaxations of the film with the guest taken out, in r²SCAN at the searches' cutoff, in our DFT code, 2 runs (108 atoms): 164 to 235 s each on 4 vCPUs (Intel Xeon).", "single points in r²SCAN, with the search for lower states, in our DFT code (108 atoms): 87 s on 8 vCPUs (AMD EPYC 9755).", "the free atom in r²SCAN, in our DFT code (1 atoms): 40 s on 8 vCPUs (AMD EPYC).", "the free atom in r²SCAN+rVV10, in our DFT code (1 atoms): 37 s on 8 vCPUs (AMD EPYC).", "the free atom in PBEsol, in our DFT code (1 atoms): 19 s on 8 vCPUs (AMD EPYC).", "the free atom in HSE06, in our DFT code (1 atoms): 25 s on 8 vCPUs (AMD EPYC).", "the free atom in DD-PBE0, in our DFT code (1 atoms): 61 s on 8 vCPUs (AMD EPYC).", "the guest's own crystal, relaxed in r²SCAN, in our DFT code (1 atoms): 12 s on 8 vCPUs (AMD EPYC).", "the guest's own crystal, relaxed in r²SCAN+rVV10, in our DFT code (1 atoms): 15 s on 8 vCPUs (AMD EPYC).", "the guest's own crystal, relaxed in PBEsol, in our DFT code (1 atoms): 11 s on 8 vCPUs (AMD EPYC)."]}